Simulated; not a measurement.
{"series": "Ions by the loss of CO from FeFₙ(CO)3, in the gas", "what_changes": "the number of F ligands, n", "about": "These values are gathered from the members' own records, and the series may have further members that aren't given here. A pair of members is compared in the methods that have both. The methods disagree on it if two put it in opposite orders, each by more than any stated margin, and it's otherwise too close to tell if one is within that margin. Signs are counted likewise. A percentage is null where the mean size is within the margin. Agreement between methods doesn't show that they're right.", "quantities": [{"quantity": "the threshold at 0 K of dissociative ionisation, in eV", "methods_and_checks": ["A threshold is the least energy that an electron has to bring for the parts at rest, with no barrier or resonance calculated, and a negative one means that the step gives out energy. Single points in PySCF, in a triple-zeta basis with diffuse functions (quadruple zeta for CCSD(T)), on ωB97X-D3(BJ) structures, with a shared spin–orbit shift and, unless the value is vertical, zero-point energy. A member may never have been made. Each ion has the lowest form that any start reached. Other isomers weren't searched for, and may lie lower. The check that follows covers only the members that are marked as within it. On 16 measured thresholds of dissociative ionisation (of halomethanes, three hydrides and three carbonyls), ωB97M-V is off by a mean of 0.25 eV (2.1%), which passes the limit of 3% that was set beforehand, as do its trends."], "members": [{"member": "e⁻ + Fe(CO)3 → Fe(CO)2⁺ + CO + 2 e⁻", "note": "ωB97M-V is 0.60 eV from CCSD(T) for this value, so the main value is unsure. CCSD(T) is unsure, since its triples move it by 1.05 eV for this value. Its own record has more doubts.", "ωB97M-V": 7.41, "PBE0-D3(BJ)": 7.91, "r²SCAN-D4": 8.82, "B2GP-PLYP-D3(BJ)": 8.17, "CCSD(T)": 8.01}, {"member": "e⁻ + FeF(CO)3 → FeF(CO)2⁺ + CO + 2 e⁻", "note": "The methods disagree on the spin of FeF(CO)3: the doublet is lower in r²SCAN-D4, by up to 0.13 eV. The relaxed FeF(CO)3 is taken as the quartet in every method. CCSD(T) is unsure, since its triples move it by 0.76 eV for this value. Its own record has more doubts.", "ωB97M-V": 8.18, "PBE0-D3(BJ)": 8.56, "r²SCAN-D4": 9.29, "B2GP-PLYP-D3(BJ)": 8.41, "CCSD(T)": 8.39}, {"member": "e⁻ + FeF2(CO)3 → FeF2(CO)2⁺ + CO + 2 e⁻", "note": "The methods disagree on the spin of FeF2(CO)2⁺: the quartet is lower in r²SCAN-D4, by up to 0.17 eV. The relaxed FeF2(CO)2⁺ is taken as the sextet in every method.", "ωB97M-V": 9.48, "PBE0-D3(BJ)": 9.35, "r²SCAN-D4": 9.22, "B2GP-PLYP-D3(BJ)": 9.41}], "agreement": {"margin": 0.05, "all methods": {"on_each_member's_sign": {"agree": 3, "disagree": 0}, "on_each_pair's_order": {"agree": 2, "disagree": 1}}, "PBE0-D3(BJ) against ωB97M-V": {"on_each_member's_sign": {"agree": 3, "disagree": 0}, "on_each_pair's_order": {"agree": 3, "disagree": 0}, "mean_difference": 0.25, "mean_absolute_difference_as_percent_of_the_mean_size": 4.0, "mean_absolute_difference_in_changes_between_members_as_percent_of_their_mean_size": 30.4}, "r²SCAN-D4 against ωB97M-V": {"on_each_member's_sign": {"agree": 3, "disagree": 0}, "on_each_pair's_order": {"agree": 2, "disagree": 1}, "mean_difference": 0.753, "mean_absolute_difference_as_percent_of_the_mean_size": 11.1, "mean_absolute_difference_in_changes_between_members_as_percent_of_their_mean_size": 80.7}, "B2GP-PLYP-D3(BJ) against ωB97M-V": {"on_each_member's_sign": {"agree": 3, "disagree": 0}, "on_each_pair's_order": {"agree": 3, "disagree": 0}, "mean_difference": 0.307, "mean_absolute_difference_as_percent_of_the_mean_size": 4.2, "mean_absolute_difference_in_changes_between_members_as_percent_of_their_mean_size": 40.1}, "CCSD(T) against ωB97M-V": {"on_each_member's_sign": {"agree": 2, "disagree": 0}, "on_each_pair's_order": {"agree": 1, "disagree": 0}, "mean_difference": 0.405, "mean_absolute_difference_as_percent_of_the_mean_size": 5.2, "mean_absolute_difference_in_changes_between_members_as_percent_of_their_mean_size": 50.6}}}, {"quantity": "the threshold at 0 K of dissociative attachment, with the electron on what remains, in eV", "methods_and_checks": ["A threshold is the least energy that an electron has to bring for the parts at rest, with no barrier or resonance calculated, and a negative one means that the step gives out energy. Single points in PySCF, in a triple-zeta basis with diffuse functions (quadruple zeta for CCSD(T)), on ωB97X-D3(BJ) structures, with a shared spin–orbit shift and, unless the value is vertical, zero-point energy. A member may never have been made. Each ion has the lowest form that any start reached. Other isomers weren't searched for, and may lie lower. Thresholds of attachment aren't checked against measurements."], "members": [{"member": "e⁻ + Fe(CO)3 → Fe(CO)2⁻ + CO", "note": "The methods disagree on the spin of Fe(CO)2⁻: the quartet is lower in r²SCAN-D4, by up to 0.31 eV. The relaxed Fe(CO)2⁻ is taken as the doublet in every method. In the reference determinant of CCSD(T), Fe(CO)3 is a mixture of spins (⟨S²⟩ is 2.20, against 2.00 for a pure triplet), which makes CCSD(T) and B2GP-PLYP-D3(BJ) less sure. Its own record has more doubts.", "ωB97M-V": 0.26, "PBE0-D3(BJ)": 0.47, "r²SCAN-D4": 0.96, "B2GP-PLYP-D3(BJ)": 1.19, "CCSD(T)": 0.52}, {"member": "e⁻ + FeF(CO)3 → FeF(CO)2⁻ + CO", "note": "The methods disagree on the spin of FeF(CO)3: the doublet is lower in r²SCAN-D4, by up to 0.13 eV. The relaxed FeF(CO)3 is taken as the quartet in every method. In the reference determinant of B2GP-PLYP-D3(BJ), FeF(CO)3 is a mixture of spins (⟨S²⟩ is 4.19, against 3.75 for a pure quartet), which makes B2GP-PLYP-D3(BJ) less sure. Its own record has more doubts.", "ωB97M-V": -0.93, "PBE0-D3(BJ)": -1.03, "r²SCAN-D4": -1.2, "B2GP-PLYP-D3(BJ)": -0.69, "CCSD(T)": -1.1}, {"member": "e⁻ + FeF2(CO)3 → FeF2(CO)2⁻ + CO", "note": "The methods disagree on the spin of FeF2(CO)2⁻: the doublet is lower in r²SCAN-D4, by up to 0.08 eV. The relaxed FeF2(CO)2⁻ is taken as the quartet in every method. In ωB97M-V, FeF2(CO)2⁻ is a mixture of spins (⟨S²⟩ is 4.15, against 3.75 for a pure quartet), and no energy is corrected for that.", "ωB97M-V": -1.41, "PBE0-D3(BJ)": -1.81, "r²SCAN-D4": -2.3, "B2GP-PLYP-D3(BJ)": -1.36}], "agreement": {"margin": 0.05, "all methods": {"on_each_member's_sign": {"agree": 3, "disagree": 0}, "on_each_pair's_order": {"agree": 3, "disagree": 0}}, "PBE0-D3(BJ) against ωB97M-V": {"on_each_member's_sign": {"agree": 3, "disagree": 0}, "on_each_pair's_order": {"agree": 3, "disagree": 0}, "mean_difference": -0.0967, "mean_absolute_difference_as_percent_of_the_mean_size": 27.3, "mean_absolute_difference_in_changes_between_members_as_percent_of_their_mean_size": 36.5}, "r²SCAN-D4 against ωB97M-V": {"on_each_member's_sign": {"agree": 3, "disagree": 0}, "on_each_pair's_order": {"agree": 3, "disagree": 0}, "mean_difference": -0.153, "mean_absolute_difference_as_percent_of_the_mean_size": 71.5, "mean_absolute_difference_in_changes_between_members_as_percent_of_their_mean_size": 95.2}, "B2GP-PLYP-D3(BJ) against ωB97M-V": {"on_each_member's_sign": {"agree": 3, "disagree": 0}, "on_each_pair's_order": {"agree": 3, "disagree": 0}, "mean_difference": 0.407, "mean_absolute_difference_as_percent_of_the_mean_size": 46.9, "mean_absolute_difference_in_changes_between_members_as_percent_of_their_mean_size": 52.7}, "CCSD(T) against ωB97M-V": {"on_each_member's_sign": {"agree": 2, "disagree": 0}, "on_each_pair's_order": {"agree": 1, "disagree": 0}, "mean_difference": 0.045, "mean_absolute_difference_as_percent_of_the_mean_size": 36.1, "mean_absolute_difference_in_changes_between_members_as_percent_of_their_mean_size": 36.1}}}]}